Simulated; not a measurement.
{"conductor": "MoSi2 (C11b)", "space_group": "I4/mmm (139)", "shape": "a free-standing (001) film with both faces ending in Si that, as cut, lies 1.29 Å above the next layer, of Mo", "atoms_in_the_bare_cut's_repeat": "Mo3Si6", "cover_on_the_upper_face": "H", "nominal_thickness_nm_at_r²SCAN's_lattice": 1.17, "series": ["The (001) films of MoSi2 (C11b) with both faces ending in Si that, as cut, lies 1.29 Å above the next layer, of Mo, with H on the upper face", "Covers on the 1.17 nm (001) film of MoSi2 (C11b) with both faces ending in Si that, as cut, lies 1.29 Å above the next layer, of Mo"], "about": "The ballistic conductance counts the channels that are open along the current, with the atoms at rest. It's the most that this perfect periodic structure could pass, with ideal contacts, and isn't a resistivity: a real line conducts far less once it's longer than a mean free path, and roughness can scatter its surface's states most.", "method": "Plane-wave PAW DFT in VASP, in r²SCAN, PBEsol and RPBE, at 450 eV, with the datasets H, Si and Mo_pv, about 13 Å of vacuum and no dipole correction. The structure is r²SCAN's, and in PBEsol and RPBE it's scaled evenly to that method's own bulk volume, without being relaxed again. The self-consistent run, which gives the work function, has a Gaussian smearing of 0.06 eV, and k-points that span 60 Å or more. In its fixed potential we took the bands and their slopes at 465 k-points in r²SCAN, on a mesh that is 2 times as fine near the Fermi level. Our own script then continued each level linearly across its cell of that mesh, found the chemical potential at 300 K, and averaged the number of open channels over the electrons' energies. The bulk's values are calculated likewise, along the same direction. The nominal thickness is that of a layer that holds the conductor's atoms at the bulk's mean volume for an atom. The adsorption energy is over the bare film and half of a molecule of H2, at 0 K and with no zero-point energy, so a negative one binds. 1 fΩ m² is 10⁻¹⁵ Ω m², and one quantum is 77.5 µS.", "structure_found_by": "It's a flat cut through the crystal. It keeps r²SCAN's bulk lattice along its plane, in the shortest repeat. PBEsol relaxed all its atoms, both as cut and from a shaken start with no symmetry. The shaken one ended no lower, to within 5 meV, so r²SCAN then relaxed the other. Longer repeats and other packings weren't searched, so it needn't be the lowest form, and a real film might reconstruct or break up. One H atom in each repeat was then set on the upper face at 6 places in turn, and the whole film was shaken and relaxed in PBEsol. Those ended up to 1.40 eV apart, and r²SCAN relaxed the lowest, in any symmetry that it nearly had and that cost it no energy. Other coverages, other orders and starts beneath the face weren't tried. The cover has one atom in each repeat of the bare film, or 9.7 per nm². It's perfectly ordered, so it changes the bands but scatters nothing. Its atoms lie 3.2 Å apart, in rows that are 3.2 Å apart and run at 0° to [010] and 45° to [110]. r²SCAN's relaxation has 0.1 eV of smearing, and k-points that span 40 Å or more. With those it also tried a start with parallel moments and one with mixed signs. No moment of 0.1 μB stayed that lowers the cell by 3 meV, so the final runs start with no spin.", "tests": "Our sums gave free electrons' exact conductance within 1% in one, two and three dimensions, but they can miscount at a node or a small gap, usually upwards, unless the mesh there is very fine. Several metals' bulk conductances are within about 1% of those that a second code, our DFT code, gave by another method, and CoSi's and CuAl2's within 3%. A finer mesh moved most tested bulks' by at most about 1%. In seven films, of Cu, Ru, Mo, NiAl, MoP, CoSi and NbAs, a cutoff of 600 eV, 5 Å more vacuum, denser k-points or a finer mesh for the bands moved r²SCAN's conductance by at most 1.1%, its excess energy by 0.4% and its work function by 0.03 eV (0.7%). ", "lab_check": "The conductance hasn't been checked against measurements. The work functions missed our check, on 24 clean faces of ten elements, in films of 1.5 nm or more, against Derry, Kern and Worth's recommended values (as arXiv:1902.07811 quotes them). On average r²SCAN's were 0.28 eV (5.9%) off, PBEsol's 0.20 eV (4.2%) and RPBE's 0.41 eV (8.7%), mostly too low, where our mark was 5%. Their changes between faces were 38 to 43% off, against a mark of 35%, though about 89% had the right sign.", "results": {"r²SCAN": {"ballistic_conductance_along": {"[010]": {"in_quanta_of_2e2_over_h_per_nm_of_width": 5.23, "per_area_of_the_cross_section_per_fOhm_m2": 0.346, "the_bulk's_per_fOhm_m2": 0.108, "over_the_bulk's": 3.19, "over_the_bare_film's": 1.54, "quanta_with_the_chemical_potential_shifted_by_eV": {"-0.2": 5.59, "-0.1": 5.53, "+0.1": 5.12, "+0.2": 5.0}, "conductivity_over_the_bulk's_if_all_states_had_one_lifetime": 2.16}, "[110]": {"in_quanta_of_2e2_over_h_per_nm_of_width": 5.43, "per_area_of_the_cross_section_per_fOhm_m2": 0.359, "the_bulk's_per_fOhm_m2": 0.113, "over_the_bulk's": 3.19, "over_the_bare_film's": 1.57, "quanta_with_the_chemical_potential_shifted_by_eV": {"-0.2": 5.38, "-0.1": 5.46, "+0.1": 5.33, "+0.2": 5.1}, "conductivity_over_the_bulk's_if_all_states_had_one_lifetime": 2.16}}, "density_of_states_at_the_chemical_potential_per_eV_and_atom_of_the_conductor": 0.356, "the_bulk's_density_of_states": 0.0679, "mean_of_the_two_faces'_work_functions_eV": 4.74, "adsorption_energy_eV_per_atom": -0.59}, "PBEsol": {"lengths_scaled_by": 0.9975, "ballistic_conductance_along": {"[010]": {"in_quanta_of_2e2_over_h_per_nm_of_width": 5.81, "per_area_of_the_cross_section_per_fOhm_m2": 0.384, "the_bulk's_per_fOhm_m2": 0.118, "over_the_bulk's": 3.27, "over_the_bare_film's": 1.52, "quanta_with_the_chemical_potential_shifted_by_eV": {"-0.2": 5.44, "-0.1": 5.43, "+0.1": 5.76, "+0.2": 5.57}, "conductivity_over_the_bulk's_if_all_states_had_one_lifetime": 2.04}, "[110]": {"in_quanta_of_2e2_over_h_per_nm_of_width": 6.0, "per_area_of_the_cross_section_per_fOhm_m2": 0.398, "the_bulk's_per_fOhm_m2": 0.122, "over_the_bulk's": 3.27, "over_the_bare_film's": 1.53, "quanta_with_the_chemical_potential_shifted_by_eV": {"-0.2": 5.29, "-0.1": 5.26, "+0.1": 5.91, "+0.2": 5.67}, "conductivity_over_the_bulk's_if_all_states_had_one_lifetime": 2.04}}, "density_of_states_at_the_chemical_potential_per_eV_and_atom_of_the_conductor": 0.501, "the_bulk's_density_of_states": 0.0801, "mean_of_the_two_faces'_work_functions_eV": 4.66, "adsorption_energy_eV_per_atom": -0.57}, "RPBE": {"lengths_scaled_by": 1.0085, "ballistic_conductance_along": {"[010]": {"in_quanta_of_2e2_over_h_per_nm_of_width": 5.52, "per_area_of_the_cross_section_per_fOhm_m2": 0.361, "the_bulk's_per_fOhm_m2": 0.112, "over_the_bulk's": 3.24, "over_the_bare_film's": 1.52, "quanta_with_the_chemical_potential_shifted_by_eV": {"-0.2": 5.46, "-0.1": 5.4, "+0.1": 5.51, "+0.2": 5.41}, "conductivity_over_the_bulk's_if_all_states_had_one_lifetime": 2.06}, "[110]": {"in_quanta_of_2e2_over_h_per_nm_of_width": 5.68, "per_area_of_the_cross_section_per_fOhm_m2": 0.372, "the_bulk's_per_fOhm_m2": 0.116, "over_the_bulk's": 3.21, "over_the_bare_film's": 1.51, "quanta_with_the_chemical_potential_shifted_by_eV": {"-0.2": 5.33, "-0.1": 5.21, "+0.1": 5.65, "+0.2": 5.5}, "conductivity_over_the_bulk's_if_all_states_had_one_lifetime": 2.06}}, "density_of_states_at_the_chemical_potential_per_eV_and_atom_of_the_conductor": 0.472, "the_bulk's_density_of_states": 0.0802, "mean_of_the_two_faces'_work_functions_eV": 4.58, "adsorption_energy_eV_per_atom": -0.44}}, "agreement_on_the_conductance_per_area": {"[010]": {"range_across_methods_as_percent_of_their_mean": 11, "it_is": "above the bulk's in every method"}, "[110]": {"range_across_methods_as_percent_of_their_mean": 10, "it_is": "above the bulk's in every method"}}, "inside_the_film": {"about": "In r²SCAN. The shares of the conductance along [010] weigh each state by its projections on the atoms' spheres, which favour d orbitals.", "layers": 9, "spacings_of_the_top_layers_in_the_bulk_and_here_A": [[1.288, 1.332], [1.288, 1.25], [1.334, 1.321]], "the_cover": {"atoms_per_nm2": 9.7, "height_over_the_conductor's_highest_atom_A": 1.49, "bonds_within_1.25_times_its_shortest_A": {"Si": [1.49]}, "percent_of_the_conductance": 0.6}, "percent_of_the_conductance_by_layer_from_the_top": [["Si", 2.9], ["Mo", 42.0], ["Si", 1.3], ["Si", 2.1], ["Mo", 17.3], ["Si", 1.0], ["Si", 0.7], ["Mo", 24.2], ["Si", 7.9]]}, "structure_in_r²SCAN": {"repeat_A": [[3.2033, 0.0, 0.0], [0.0, 3.2033, 0.0]], "currents'_directions": {"[010]": [1.0, 0.0, 0.0], "[110]": [0.707, -0.707, 0.0]}, "atoms_A": [["Si", 0.087, 0.083, 7.496], ["Mo", 1.688, 1.684, 8.706], ["Si", 0.087, 0.083, 9.99], ["Si", 1.688, 1.684, 11.292], ["Mo", 0.087, 0.083, 12.587], ["Si", 1.688, 1.684, 13.892], ["Si", 0.087, 0.083, 15.213], ["Mo", 1.688, 1.684, 16.463], ["Si", 0.087, 0.083, 17.795], ["H", 0.087, 0.083, 19.288]]}, "run_times": ["r²SCAN relaxation of a bulk crystal, in VASP, 2 runs (3 atoms): 66 to 120 s each on 16 vCPUs (AMD EPYC).", "r²SCAN bands of a bulk crystal, in VASP (3 atoms): 1,870 s on 32 vCPUs (AMD EPYC).", "PBEsol relaxation of a bulk crystal, in VASP, 2 runs (3 atoms): 22 to 82 s each on 16 vCPUs (AMD EPYC).", "PBEsol bands of a bulk crystal, in VASP (3 atoms): 636 s on 32 vCPUs (AMD EPYC).", "RPBE relaxation of a bulk crystal, in VASP, 2 runs (3 atoms): 21 to 88 s each on 16 vCPUs (AMD EPYC).", "RPBE bands of a bulk crystal, in VASP (3 atoms): 575 s on 32 vCPUs (AMD EPYC).", "PBEsol relaxation of a film, in VASP, 9 runs (9 to 10 atoms): 38 to 999 s each on 16 vCPUs (AMD EPYC, Intel Xeon).", "r²SCAN relaxation of a film, in VASP, 2 runs (9 to 10 atoms): 109 to 259 s each on 16 vCPUs (AMD EPYC).", "r²SCAN single point of a film, in VASP, 5 runs (9 to 10 atoms): 169 to 553 s each on 16 vCPUs (AMD EPYC, Intel Xeon).", "r²SCAN bands of a film, in VASP, 2 runs (9 to 10 atoms): 1,234 to 1,847 s each on 16 vCPUs (AMD EPYC).", "r²SCAN single point of a bulk crystal, in VASP (3 atoms): 104 s on 16 vCPUs (Intel Xeon).", "PBEsol bands of a film, in VASP, 2 runs (9 to 10 atoms): 556 to 645 s each on 16 vCPUs (AMD EPYC).", "PBEsol single point of a bulk crystal, in VASP (3 atoms): 59 s on 16 vCPUs (Intel Xeon).", "RPBE bands of a film, in VASP, 2 runs (9 to 10 atoms): 746 to 840 s each on 16 vCPUs (AMD EPYC).", "RPBE single point of a bulk crystal, in VASP (3 atoms): 60 s on 16 vCPUs (Intel Xeon).", "r²SCAN relaxation of a molecule, in VASP, 2 runs (2 atoms): 26 to 31 s each on 16 vCPUs (AMD EPYC).", "r²SCAN single point of a molecule, in VASP (2 atoms): 12 s on 16 vCPUs (AMD EPYC).", "PBEsol single point of a film, in VASP (9 atoms): 79 s on 16 vCPUs (AMD EPYC).", "PBEsol relaxation of a molecule, in VASP, 2 runs (2 atoms): 6 to 11 s each on 16 vCPUs (AMD EPYC, Intel Xeon).", "PBEsol single point of a molecule, in VASP (2 atoms): 7 s on 16 vCPUs (AMD EPYC).", "RPBE single point of a film, in VASP (9 atoms): 69 s on 16 vCPUs (AMD EPYC).", "RPBE relaxation of a molecule, in VASP, 2 runs (2 atoms): 6 to 25 s each on 16 vCPUs (AMD EPYC).", "RPBE single point of a molecule, in VASP (2 atoms): 8 s on 16 vCPUs (AMD EPYC)."]}